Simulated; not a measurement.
{"formula": "Y2MgPd3Ge4", "space_group": "P-4m2", "property": "orbital make-up of the electronic states", "method": {"name": "r²SCAN, with Löwdin's projections of the states", "program": "our DFT code", "known_error": "In our tests on 61 crystals, our DFT code and VASP agreed within 0.05 eV on a centre and 1 point on a share nine times in ten, but another choice of orbitals often changes a share by 10 to 60% of itself, and typically moves a centre by 0.1 eV, or by 0.3 for an early metal's d and 0.7 for a metal's p."}, "notes": ["Our DFT code projects the states on free atoms' orbitals, made orthogonal by Löwdin's method, and our own script averages over energy, so counts and shares are approximate.", "A shell's centre is the mean energy of the middle 80% of its filled states, over all its element's atoms, and its marks are the means around their 10% and 90% points. Its count includes its share of the bonds, so a formally empty shell has one too.", "Energies are from the Fermi level, and states are counted down to −12 eV, or −17 for Y 4d, Ge 4s and Ge 4p. A shell may have gaps between its marks, so its centre is a mean and needn't be a level. Weight in a distant band can pull a mark far out, and the centre too.", "Densities of states are of both spins, and are converged to about 5%, except beside narrow peaks and in dips. Those at the Fermi level are averaged over about 0.1 eV, so beside a steep edge they take in its tail.", "The rest of the states lies in shells that aren't named, such as most elements' outer s, or in no orbital, as between the atoms. Most metals' empty p shells aren't projected on, so their neighbours' counts and shares take in part of that weight.", "The d shell of Y is wide enough to take in part of the neighbours' states, so its weight in the filled states and at the Fermi level can be too high."], "values": {"filled_shells": {"Y 4d": {"electrons_per_atom": 2.0, "centre_eV": -2.36, "lower_mark_eV": -7.3, "upper_mark_eV": -0.4}, "Pd 4d": {"electrons_per_atom": 9.3, "centre_eV": -3.67, "lower_mark_eV": -5.2, "upper_mark_eV": -1.9}, "Ge 4s": {"electrons_per_atom": 1.4, "centre_eV": -8.8, "lower_mark_eV": -10.9, "upper_mark_eV": -3.0}, "Ge 4p": {"electrons_per_atom": 3.1, "centre_eV": -3.1, "lower_mark_eV": -6.2, "upper_mark_eV": -0.6}}, "states_at_the_fermi_level_per_eV_per_atom": 0.32, "mean_states_per_eV_per_atom_in_ranges_from_the_fermi_level": {"−1.5 to 0 eV": 0.54, "−0.3 to 0 eV": 0.43, "0 to 0.3 eV": 0.28, "0 to 1.5 eV": 0.28}, "shares_at_the_fermi_level_percent": {"Ge 4p": 45, "Y 4d": 25, "Pd 4d": 19, "Ge 4s": 4, "the rest": 8}, "states_at_the_fermi_level_per_eV_per_atom_of_its_element": {"Y 4d": 0.4, "Pd 4d": 0.2, "Ge 4s": 0.032, "Ge 4p": 0.36}}, "structure": {"cell": {"a": 4.073, "c": 11.27}, "sites": [["Y", "2g", 0, 0.5, 0.2483], ["Mg", "1a", 0, 0, 0], ["Pd", "1b", 0.5, 0.5, 0], ["Pd", "2g", 0, 0.5, 0.6349], ["Ge", "1c", 0.5, 0.5, 0.5], ["Ge", "1d", 0, 0, 0.5], ["Ge", "2g", 0, 0.5, 0.8516]], "relaxed_in": "r²SCAN", "starting_structure": "a calculated one from the Alexandria database"}, "ground_state": {"method": "r²SCAN", "program": "our DFT code", "energy_above_hull_meV_per_atom": 40, "magnetic_order": "none"}, "notes_on_the_results": {"notes": ["Within 1.5 eV of the Fermi level the density of states, per eV and atom and averaged over about 0.1 eV, is highest (0.64) at −1.40 eV. Within 1.5 eV of the Fermi level it is lowest (0.16) at +1.40 eV."]}, "run_times": {"this_property": ["Our DFT code, r²SCAN single point with density of states (10 atoms, 324 k-points, 1,536-point k-mesh for the density of states): 29 s on 16 vCPUs (AMD EPYC)."]}}